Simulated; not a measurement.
{"formula": "BaCaMgBi2", "space_group": "Cmc2_1", "property": "spontaneous polarisation and its reversal", "method": {"name": "r²SCAN+rVV10, with a search for a non-polar structure from which the Berry phase could be followed, at 0 K", "program": "The DFT code, with our own scripts for that search", "known_error": "In our tests on eight crystals a second program repeated the reference's energy within about 4 meV per atom, but those references all had sound paths to their crystals, and lay less than 200 meV per atom above them."}, "notes": ["The reference was relaxed with its symmetry held, and is given with its own axes, origin and order of sites.", "References were sought only in the crystal's primitive cell. An antipolar order that needs a larger cell wasn't tried, and could lie far lower, even below the crystal.", "The values leave out spin–orbit coupling.", "The remaining notes are on the crystal's structure and ground state.", "Without spin–orbit coupling, the gap in r²SCAN+rVV10 of a compound of Pb, Bi or Po can be far wider than the real one, as it is in PbTe and Bi₂Te₃.", "With spin–orbit coupling a gap in r²SCAN+rVV10 is usually too narrow, so it needn't be nearer the real one than the gap without."], "caution": "Some of these results are doubtful; see the notes after them.", "structure": {"cell": {"a": 4.859, "b": 18.966, "c": 7.509}, "sites": [["Ba", "4a", 0, 0.1978, 0], ["Ca", "4a", 0, 0.0195, 0.2917], ["Mg", "4a", 0, 0.4067, 0.1185], ["Bi", "4a", 0, 0.1655, 0.5151], ["Bi", "4a", 0, 0.4406, 0.5102]], "relaxed_in": "r²SCAN+rVV10", "starting_structure": "a calculated one from the Open Quantum Materials Database"}, "values": {"spontaneous_polarisation_μC_per_cm2": null, "switching_barrier_upper_bound_meV_per_atom": null, "polar_well_depth_upper_bound_meV_per_atom": 35.1, "ideal_switching_field_upper_bound_MV_per_cm": null, "reference_energy_above_the_crystal_meV_per_atom": 35.1, "reference_structure": {"space_group": "Cmcm", "cell": {"a": 4.958, "b": 18.826, "c": 7.328}, "sites": [["Ba", "4c", 0, 0.198, 0.25], ["Ca", "4a", 0, 0, 0], ["Mg", "4c", 0, 0.4095, 0.25], ["Bi", "4c", 0, 0.5637, 0.25], ["Bi", "4c", 0, 0.8363, 0.25]]}}, "ground_state": {"method": "r²SCAN+rVV10", "program": "dft", "energy_above_hull_meV_per_atom": 0, "magnetic_order": "none"}, "notes_on_the_results": {"notes": ["No polarisation or barrier is given. The reference is a non-polar structure halfway to the reversed crystal, but it has no gap, or one under 0.15 eV, in r²SCAN+rVV10 (whose gaps are usually too narrow). Each atom is taken straight to a nearby place of its kind in the reversed copy, so routes on which a group turns far, and most on which layers slide, aren't tried.", "The search went on to far references, which take a large shear, or a shift of over 1.2 Å for some atom or 0.56 Å as a root mean square, but any that DFT was given couldn't be relaxed, or changed too far as it relaxed."]}, "run_times": {"this_property": ["r²SCAN+rVV10 relaxation, 5 runs (10 atoms): from 11 s (48 k-points, 5 steps) to 26 s (120 k-points, 10 steps) on 16 vCPUs (AMD EPYC), summing to 92 s.", "r²SCAN+rVV10 single point (10 atoms, 320 k-points): 14 s on 16 vCPUs (AMD EPYC).", "Together these used 28 vCPU-minutes."]}}